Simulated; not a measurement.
{"formula": "ZrTaN3", "space_group": "Pnma", "property": "Bader charges", "method": {"name": "r²SCAN, with Bader's analysis of the density", "program": "our DFT code", "known_error": "In our tests on over 100 crystals, our DFT code's and VASP's mean charges of an element differed by 0.01 e in the median, and by about 0.3 e at most, in perchlorates, where our DFT code's match a calculation with all the electrons."}, "notes": ["A Bader charge is not an oxidation state: in a salt it's usually smaller, and in an alloy it also counts how the atoms share the space.", "Our own script averages the atoms' charges, and gives any maximum of the density on a bond between two like atoms of a non-metal or metalloid to those atoms.", "The values leave out spin–orbit coupling."], "caution": "The crystal's structure or ground state is in some doubt; see the notes after the results.", "structure": {"cell": {"a": 5.736, "b": 3.095, "c": 12.09}, "sites": [["Zr", "4c", 0.158, 0.25, 0.2024], ["Ta", "4c", 0.2552, 0.25, 0.9499], ["N", "4c", 0.0323, 0.25, 0.3996], ["N", "4c", 0.1432, 0.25, 0.785], ["N", "4c", 0.3717, 0.25, 0.562]], "relaxed_in": "r²SCAN", "starting_structure": "a calculated one from the Alexandria database"}, "values": {"mean_charges_e": {"Zr": 2.34, "Ta": 2.6, "N": -1.65}, "mean_basin_volumes_Å3": {"Zr": 10.1, "Ta": 9.6, "N": 11.3}}, "ground_state": {"method": "r²SCAN", "program": "our DFT code", "energy_above_hull_meV_per_atom": 54, "magnetic_order": "none"}, "notes_on_the_results": {"notes": ["The remaining notes are on the crystal's structure and ground state.", "In r²SCAN, a gap as narrow as this crystal's is often half the real one, or less."]}, "run_times": {"this_property": ["Our DFT code, r²SCAN single point with Bader charges (20 atoms, 180 k-points): 37 s on 4 vCPUs (AMD EPYC)."]}}